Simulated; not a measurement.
{"formula": "Hg2ZnTe3", "space_group": "Cc", "property": "electronic permittivity and Born charges", "method": {"name": "HSE06 perturbation theory, with the ions held, on the structure from r²SCAN+rVV10", "program": "dft", "known_error": "In our tests of HSE06 on 19 crystals without moments, the electronic permittivity was typically 2% from the measured one, and at worst 35% too low."}, "notes": ["The structure's stability wasn't tested in HSE06.", "The remaining notes are on the crystal's structure and ground state.", "With spin–orbit coupling a gap in r²SCAN+rVV10 is usually too narrow, so it needn't be nearer the real one than the gap without."], "caution": "Some of these results are doubtful; see the notes after them.", "values": {"electronic_permittivity": null, "refractive_index": null, "principal_refractive_indices": null, "birefringence": null, "reflectance_below_the_gap": null, "electronic_polarisability_Å3_per_formula_unit": null, "electronic_permittivity_tensor": null, "born_charges_e": null}, "structure": {"cell": {"a": 7.79, "b": 13.539, "c": 7.785, "beta": 109.25}, "sites": [["Hg", "4a", 0, 0.0847, 0], ["Hg", "4a", 0.0037, 0.2551, 0.4996], ["Zn", "4a", 0.0009, 0.42, 0.9984], ["Te", "4a", 0.1163, 0.4261, 0.3588], ["Te", "4a", 0.1212, 0.2603, 0.8824], ["Te", "4a", 0.1428, 0.0846, 0.3833]], "relaxed_in": "r²SCAN+rVV10", "starting_structure": "a calculated one from the Alexandria database"}, "ground_state": {"method": "r²SCAN+rVV10", "program": "dft", "energy_above_hull_meV_per_atom": 5, "magnetic_order": "none"}, "notes_on_the_results": {"notes": ["The numbers that follow are only as calculated, and are too unsure to count as results. The response to a field didn't converge with the k-points of our usual mesh, and no finer one was run.", "Electronic permittivity ε∞, with the ions held: 9.41 along b, and from 9.25 to 9.56 in the plane of a and c, with a mean of 9.41. Well below the gap and above the vibrations, the mean gives a refractive index of 3.067, and the birefringence is 0.050.", "Born charges in e, as means over directions: Hg1 +2.86, Hg2 +2.86, Zn +2.15, Te1 −2.56, Te2 −2.66, Te3 −2.65.", "Where the gap without exact exchange is narrow or closed, as it is here, HSE06's electronic permittivity can be far off.", "Spin–orbit coupling closes the gap in r²SCAN+rVV10, so these values, which leave it out, may be far off.", "The remaining notes are on the crystal's structure and ground state.", "In r²SCAN+rVV10, a gap as narrow as this crystal's is often half the real one, or less."]}, "run_times": {"this_property": ["HSE06 single point (12 atoms, 3×3×3 k-mesh): 41 s on 16 vCPUs (AMD EPYC).", "HSE06 DFPT permittivity and Born charges with their ground state (12 atoms, 3×3×3 k-mesh): 21 min on 32 vCPUs (AMD EPYC).", "Together these used 11 vCPU-hours."]}}